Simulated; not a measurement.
{"material": "amorphous SiO₂/largely crystalline HfO₂ with an oxide layer of 50% Cs and 50% Te", "family": "dipole layers between amorphous silica and largely crystalline hafnia", "design": {"dopant": "Te", "codopant": "Cs", "share": 50}, "added_cations_1e14_per_cm2": {"Cs": 3.63, "Te": 3.63}, "method": "Learned potentials made this structure. NEP89 quenched the two films, and PET-MAD relaxed them, and then, with every mass set to 25 u, melted the middle of the stack at 5000 K, held it at 3200 K for 4.5 ps, cooled it to 1400 K in 9 ps and then to 100 K, and relaxed it. r²SCAN at 500 eV (PAW, Γ point, dipole correction) then relaxed it for up to 12 steps, towards 0.12 eV/Å. Atoms tagged 0 stayed where the potentials put them, and those tagged 2 moved as one body. The undoped stacks' and crystalline oxides' values were calculated beforehand in the DFT code, with the same PAW files. A threshold shift is the vacuum step of a blank, which is the same stack with a layer of HfO₂, less this stack's.", "check_against_measurements": "This method missed its check: for six elements, differences between mean shifts were 0.32 V off, where 0.25 was allowed and predicting no change gives 0.44. That supports a large change's direction, and not its size. The other quantities are unchecked. No measured shift was compared for Cs. No measured shift was compared for Te.", "limits": "There is no silicon channel, gate metal or fixed charge, and the layer was put at the interface by hand. The potentials have no explicit long-range electrostatics. PET-MAD's energies favour large dipoles more than r²SCAN's do, so it probably exaggerates differences between layers. The slab's free faces can set its gap. The melt's height is fixed by an assumed volume for each oxide, which the added thickness mostly repeats.", "note": "This is one small glass. Its step scatters from glass to glass by 0.6 to 1.2 V, depending on the layer, so only the mean of many is a prediction. A state's shares are as the DFT code divides it among the atoms, and another division would give other shares.", "zero_of_the_shifts": "The blank only adds HfO₂ to HfO₂, which should shift nothing, yet its vacuum step lies 0.26 ± 0.05 V from that of the stack with no layer, for an unknown cause. So the zero of these shifts is unsure by about that much, and those from the blank were mostly more negative than the measured ones.", "threshold_shift_of_all_cells_V": {"mean": -1.445, "standard_error": 0.093, "cells": 127, "mean_from_the_stack_with_no_layer": -1.183}, "r2SCAN": {"vacuum_step_hafnia_less_silica_eV": -0.545, "slab_gap_eV": 3.279, "highest_filled_state_shares": {"Si": 0.05, "O": 0.93, "Hf": 0.0, "Cs": 0.02, "Te": 0.0}, "lowest_empty_state_shares": {"Si": 0.0, "O": 0.44, "Hf": 0.05, "Cs": 0.03, "Te": 0.47}, "threshold_shift_V": -1.596, "largest_force_left_eV_per_angstrom": 0.056, "dopants": {"Cs": {"effective_coordination_number": 6.76, "oxygen_bond_angstrom": 3.127, "share_of_its_oxygens_on_Si": 0.54, "share_of_its_oxygens_on_Hf": 0.42}, "Te": {"effective_coordination_number": 3.37, "oxygen_bond_angstrom": 1.925, "share_of_its_oxygens_on_Si": 0.29, "share_of_its_oxygens_on_Hf": 0.64}}, "Si_O_Si_bridges": 45, "oxygens_on_one_Si": 6, "O_O_bonds": 0}, "structure_from_the_learned_potentials": {"cell_angstrom": [10.5, 10.5, 30.0], "elements": "Si Si O O O Si O Si Si O O Si O O Si O O O O O O Si O O Si Si Si Si O O O Si O O O O Si O Si O O O O O Si O O O Si O O Si O Si O O Si O O O Si O Si O O O O O Si O Si O Hf O Hf O O O O O O O O O Hf Hf Hf Hf O O O O O O O Hf Hf Hf O O O O O Hf Hf O O O O Hf O Hf O O O Hf O Hf Hf O Hf O O Hf O O O O Hf Hf Hf O Hf O O O O O Hf O Hf O O O Cs O Cs Te O O Te Cs O O O Te O Cs O O O Te", "tags": "110100111011100001001011010000100110001000000011011111000101111100111011111111111121212121222112112221222221222212122122121212212121112121111222111111111111111111", "positions_angstrom": [[2.678, 6.431, 12.796], [5.676, 7.49, 9.379], [6.332, 1.3, 5.091], [5.695, 3.749, 12.937], [5.314, 8.679, 8.299], [4.929, 1.329, 5.945], [4.831, 1.464, 11.98], [7.432, 3.951, 10.338], [9.905, 4.066, 12.245], [9.841, 3.925, 6.818], [6.223, 4.989, 10.773], [8.717, 9.346, 13.045], [2.239, 5.919, 14.215], [1.359, 10.039, 5.338], [8.41, 9.022, 7.286], [3.289, 8.158, 5.518], [5.456, 6.79, 6.315], [8.69, 4.262, 11.253], [3.045, 9.826, 7.531], [9.927, 9.384, 6.856], [4.368, 6.658, 9.874], [8.284, 3.799, 7.28], [2.868, 2.471, 10.287], [0.76, 3.632, 11.454], [10.483, 0.13, 5.983], [10.289, 6.989, 12.095], [7.74, 1.018, 5.866], [6.879, 6.454, 7.009], [4.402, 2.863, 6.025], [0.426, 1.409, 6.853], [6.894, 2.5, 10.832], [3.821, 6.833, 6.297], [3.861, 0.31, 5.255], [7.206, 1.698, 13.396], [9.403, 9.71, 17.391], [8.003, 7.577, 6.68], [0.567, 2.962, 7.245], [3.082, 6.84, 7.776], [1.599, 3.468, 10.045], [7.867, 2.301, 6.852], [8.279, 9.181, 8.878], [9.19, 0.723, 5.112], [6.716, 6.516, 8.628], [3.444, 5.372, 5.671], [4.472, 10.071, 8.304], [1.948, 3.514, 6.67], [7.449, 8.807, 13.866], [4.154, 0.11, 9.809], [2.856, 9.693, 5.901], [9.973, 5.573, 12.863], [9.609, 2.93, 13.373], [3.343, 5.749, 8.951], [6.62, 8.043, 10.588], [8.756, 1.667, 14.005], [8.104, 3.951, 8.872], [0.556, 2.949, 8.863], [3.469, 4.04, 6.62], [9.318, 7.327, 10.766], [7.447, 10.14, 6.648], [9.398, 0.23, 13.558], [6.164, 2.305, 12.276], [2.452, 0.464, 11.991], [5.367, 5.168, 12.176], [3.743, 5.308, 12.098], [3.98, 4.497, 8.126], [5.157, 0.792, 7.479], [2.11, 5.015, 9.704], [8.394, 9.647, 11.475], [3.494, 1.066, 11.005], [7.414, 4.981, 6.584], [8.207, 8.5, 10.363], [9.911, 8.205, 13.125], [7.71, 6.473, 20.735], [5.841, 0.172, 21.113], [7.582, 1.271, 20.774], [8.86, 1.666, 15.604], [7.668, 7.874, 19.296], [5.808, 2.677, 21.309], [7.302, 2.636, 19.287], [1.407, 5.781, 18.842], [2.361, 5.397, 21.032], [9.238, 2.684, 21.155], [2.358, 9.618, 24.9], [5.888, 5.424, 21.163], [2.356, 2.934, 23.374], [2.52, 3.974, 19.522], [5.855, 8.183, 23.38], [9.236, 9.206, 19.476], [4.106, 6.779, 22.894], [7.48, 10.38, 19.251], [9.357, 9.614, 24.905], [7.606, 9.301, 23.087], [2.355, 1.558, 24.847], [9.359, 7.885, 21.238], [4.163, 2.665, 19.275], [4.108, 0.268, 24.472], [2.351, 9.314, 19.434], [9.117, 3.749, 19.255], [2.356, 6.808, 24.85], [0.606, 9.301, 23.084], [0.609, 6.78, 22.893], [9.781, 4.675, 17.465], [0.606, 4.051, 23.082], [5.856, 2.934, 23.375], [7.607, 0.267, 24.473], [2.354, 4.366, 24.901], [7.604, 6.781, 22.894], [0.874, 0.332, 18.851], [4.105, 1.53, 22.891], [7.607, 5.518, 24.473], [0.609, 1.529, 22.889], [9.356, 2.934, 23.374], [9.55, 5.423, 20.522], [5.858, 4.362, 24.904], [4.029, 7.826, 19.164], [4.106, 5.518, 24.475], [7.608, 1.53, 22.89], [5.86, 9.216, 19.621], [0.607, 5.517, 24.472], [9.357, 6.804, 24.847], [0.605, 1.487, 20.7], [4.107, 4.052, 23.086], [2.418, 7.981, 21.152], [9.356, 8.184, 23.378], [9.451, 0.172, 20.837], [4.109, 9.304, 23.083], [9.356, 1.554, 24.843], [9.3, 1.914, 18.203], [2.357, 8.184, 23.377], [4.086, 1.27, 20.79], [0.607, 0.268, 24.47], [5.805, 7.921, 21.191], [4.107, 6.531, 20.792], [0.649, 3.156, 19.511], [5.856, 9.612, 24.909], [2.255, 0.193, 20.931], [9.357, 4.364, 24.902], [2.432, 2.679, 21.22], [5.809, 3.982, 19.761], [2.764, 9.003, 17.225], [0.674, 6.675, 20.72], [5.857, 1.552, 24.842], [7.607, 4.052, 23.084], [5.854, 6.803, 24.85], [1.772, 9.606, 14.27], [2.144, 3.876, 17.26], [6.147, 1.181, 16.735], [10.302, 0.846, 17.096], [3.562, 7.817, 12.754], [1.386, 6.895, 11.824], [0.993, 5.335, 17.034], [2.62, 3.008, 13.981], [5.952, 6.437, 13.073], [5.726, 8.837, 17.512], [7.452, 5.1, 19.162], [4.219, 7.824, 17.056], [4.232, 5.188, 19.213], [7.976, 7.05, 16.253], [4.155, 10.369, 19.271], [4.905, 8.426, 15.068], [0.553, 8.203, 19.325], [5.389, 8.323, 13.248]]}, "structure_after_r2SCAN": {"cell_angstrom": [10.5, 10.5, 30.0], "elements": "Si Si O O O Si O Si Si O O Si O O Si O O O O O O Si O O Si Si Si Si O O O Si O O O O Si O Si O O O O O Si O O O Si O O Si O Si O O Si O O O Si O Si O O O O O Si O Si O Hf O Hf O O O O O O O O O Hf Hf Hf Hf O O O O O O O Hf Hf Hf O O O O O Hf Hf O O O O Hf O Hf O O O Hf O Hf Hf O Hf O O Hf O O O O Hf Hf Hf O Hf O O O O O Hf O Hf O O O Cs O Cs Te O O Te Cs O O O Te O Cs O O O Te", "tags": "110100111011100001001011010000100110001000000011011111000101111100111011111111111121212121222112112221222221222212122122121212212121112121111222111111111111111111", "positions_angstrom": [[2.669, 6.494, 12.714], [5.68, 7.493, 9.375], [6.332, 1.3, 5.091], [5.666, 3.789, 12.906], [5.314, 8.679, 8.299], [4.929, 1.329, 5.945], [4.765, 1.48, 11.996], [7.395, 3.964, 10.32], [9.908, 4.057, 12.202], [9.841, 3.925, 6.818], [6.236, 5.049, 10.774], [8.698, 9.361, 13.001], [2.216, 6.026, 14.147], [1.359, 10.039, 5.338], [8.41, 9.022, 7.286], [3.289, 8.158, 5.518], [5.456, 6.79, 6.315], [8.649, 4.181, 11.263], [3.045, 9.826, 7.531], [9.927, 9.384, 6.856], [4.372, 6.66, 9.864], [8.284, 3.799, 7.28], [2.89, 2.506, 10.242], [0.771, 3.661, 11.419], [10.483, 0.13, 5.983], [10.265, 6.988, 12.067], [7.74, 1.018, 5.866], [6.879, 6.454, 7.009], [4.402, 2.863, 6.025], [0.426, 1.409, 6.853], [6.758, 2.534, 10.746], [3.821, 6.833, 6.297], [3.861, 0.31, 5.255], [7.192, 1.743, 13.287], [9.611, 10.153, 17.142], [8.003, 7.577, 6.68], [0.567, 2.962, 7.245], [3.082, 6.84, 7.776], [1.606, 3.482, 10.023], [7.867, 2.301, 6.852], [8.279, 9.181, 8.878], [9.19, 0.723, 5.112], [6.716, 6.516, 8.628], [3.444, 5.372, 5.671], [4.472, 10.071, 8.304], [1.948, 3.514, 6.67], [7.382, 8.836, 13.745], [4.162, 0.123, 9.802], [2.856, 9.693, 5.901], [9.96, 5.564, 12.817], [9.659, 2.897, 13.306], [3.345, 5.753, 8.947], [6.627, 8.054, 10.575], [8.717, 1.706, 13.928], [8.104, 3.951, 8.872], [0.556, 2.949, 8.863], [3.469, 4.04, 6.62], [9.295, 7.312, 10.743], [7.447, 10.14, 6.648], [9.342, 0.233, 13.58], [6.098, 2.341, 12.221], [2.367, 0.487, 11.89], [5.352, 5.222, 12.161], [3.723, 5.334, 12.066], [3.98, 4.497, 8.126], [5.157, 0.792, 7.479], [2.098, 5.031, 9.675], [8.438, 9.674, 11.427], [3.463, 1.087, 10.969], [7.414, 4.981, 6.584], [8.212, 8.502, 10.351], [9.866, 8.194, 13.107], [7.83, 7.008, 20.429], [5.968, 0.719, 20.787], [7.71, 1.822, 20.44], [8.757, 1.838, 15.519], [7.768, 8.402, 18.992], [5.934, 3.222, 20.979], [7.417, 3.183, 18.948], [1.528, 6.346, 18.506], [2.485, 5.936, 20.709], [9.355, 3.232, 20.823], [2.482, 10.166, 24.576], [6.017, 5.959, 20.852], [2.479, 3.481, 23.051], [2.648, 4.527, 19.19], [5.979, 8.73, 23.056], [9.337, 9.721, 19.197], [4.23, 7.327, 22.57], [7.604, 10.913, 18.933], [9.481, 10.162, 24.581], [7.729, 9.849, 22.764], [2.479, 2.105, 24.523], [9.469, 8.416, 20.921], [4.292, 3.218, 18.942], [4.232, 0.816, 24.148], [2.469, 9.86, 19.142], [9.25, 4.29, 18.93], [2.48, 7.356, 24.526], [0.73, 9.849, 22.76], [0.733, 7.328, 22.569], [9.943, 5.141, 17.115], [0.73, 4.599, 22.758], [5.98, 3.482, 23.051], [7.731, 0.815, 24.149], [2.477, 4.914, 24.577], [7.728, 7.329, 22.57], [1.072, 0.904, 18.508], [4.229, 2.078, 22.567], [7.73, 6.065, 24.149], [0.732, 2.077, 22.565], [9.48, 3.481, 23.05], [9.674, 5.973, 20.18], [5.981, 4.91, 24.58], [4.166, 8.386, 18.913], [4.229, 6.065, 24.152], [7.731, 2.077, 22.566], [5.981, 9.758, 19.321], [0.731, 6.065, 24.148], [9.48, 7.352, 24.524], [0.735, 2.038, 20.371], [4.23, 4.6, 22.763], [2.538, 8.518, 20.846], [9.48, 8.731, 23.055], [9.59, 0.72, 20.506], [4.233, 9.852, 22.759], [9.48, 2.101, 24.519], [9.473, 2.393, 17.993], [2.481, 8.732, 23.054], [4.208, 1.823, 20.468], [0.731, 0.816, 24.147], [5.936, 8.463, 20.884], [4.229, 7.062, 20.501], [0.778, 3.733, 19.217], [5.979, 10.159, 24.585], [2.377, 0.741, 20.63], [9.481, 4.912, 24.578], [2.568, 3.228, 20.885], [5.935, 4.534, 19.445], [2.882, 9.447, 16.952], [0.805, 7.212, 20.402], [5.981, 2.1, 24.518], [7.731, 4.6, 22.761], [5.977, 7.351, 24.526], [1.729, 9.642, 14.168], [2.275, 4.438, 16.946], [5.998, 1.731, 16.529], [10.397, 1.324, 16.835], [3.549, 7.867, 12.602], [1.355, 6.92, 11.757], [1.127, 5.885, 16.703], [2.62, 3.087, 14.003], [5.9, 6.509, 13.042], [5.816, 9.324, 17.198], [7.578, 5.651, 18.833], [4.324, 8.255, 16.859], [4.363, 5.756, 18.893], [7.988, 7.322, 16.169], [4.276, 10.922, 18.956], [4.817, 8.678, 14.831], [0.679, 8.761, 19.044], [5.368, 8.422, 13.069]]}, "run_times": ["melt and quench of 2 cells with the learned potential PET-MAD, 64 runs (162 atoms): 2,031 to 5,428 s each on 4 vCPUs (AMD EPYC, Intel Xeon).", "r²SCAN relaxation, 127 runs (162 atoms): 138 to 1,164 s each on 16 vCPUs (AMD EPYC, Intel Xeon).", "HSE06 single point, 4 runs (162 atoms): 661 to 1,314 s each on 16 vCPUs (AMD EPYC, Intel Xeon)."]}